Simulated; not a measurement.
{"formula": "KScGeS4", "space_group": "P2_1/m", "property": "effective masses", "method": {"name": "r²SCAN+rVV10 without spin–orbit coupling or phonons, as the bare bands' conductivity masses, averaged over each edge's carriers at 300 K", "program": "The DFT code and BoltzTraP2 26.3.1", "known_error": "In our tests against HSE06 with spin–orbit coupling, r²SCAN's mean masses were 8% off for the electrons of 12 semiconductors and 13% off for the holes of nine, which were mostly too light."}, "notes": ["A carrier's mass is the harmonic mean over directions.", "The distance to the next band is the least at one k-point, among the states within 0.1 eV of the edge.", "Coordinates of k are in the reciprocal axes of the conventional cell.", "The remaining notes are on the crystal's structure and ground state.", "The gap in r²SCAN+rVV10 is typically 20 to 30% too narrow, by our tests."], "values": {"electron_mass_mₑ": 1.1, "electron_masses_by_direction_mₑ": {"along b": 0.56, "at 3° from a": 1.3, "at 3° from the normal to the ab plane": 22}, "electron_density_of_states_mass_mₑ": 1.9, "effective_density_of_conduction_states_at_300_K_per_cm3": 6.4e+19, "conduction_bottom_at": "zone-boundary point k = (0.5, 0, −0.5)", "distance_to_the_next_conduction_band_eV": 0.29, "hole_mass_mₑ": 1.2, "hole_masses_by_direction_mₑ": {"along b": 0.43, "along [101]": 15, "at 19° from [10−1]": 26}, "hole_density_of_states_mass_mₑ": 4.5, "effective_density_of_valence_states_at_300_K_per_cm3": 2.4e+20, "valence_top_at": "Γ", "distance_to_the_next_valence_band_eV": 0.34}, "structure": {"cell": {"a": 6.223, "b": 6.593, "c": 8.496, "beta": 108.26}, "sites": [["K", "2e", 0.2566, 0.25, 0.4463], ["Sc", "2e", 0.2814, 0.25, 0.9499], ["Ge", "2e", 0.7343, 0.25, 0.8359], ["S", "2e", 0.9387, 0.25, 0.6705], ["S", "2e", 0.9689, 0.25, 0.0869], ["S", "4f", 0.4891, 0.5046, 0.7991]], "relaxed_in": "r²SCAN+rVV10", "starting_structure": "a calculated one from the Alexandria database"}, "ground_state": {"method": "r²SCAN+rVV10", "program": "dft", "energy_above_hull_meV_per_atom": 43, "magnetic_order": "none"}, "run_times": {"this_property": ["r²SCAN+rVV10 single point with band energies, 6 runs (14 atoms, 30 k-points): from 8 s (bands at 257 k-points) to 23 s (bands at 202 k-points) on 16 vCPUs, summing to 88 s.", "r²SCAN+rVV10 single point with band energies (14 atoms, 30 k-points, bands at 1 k-point): 12 s on 4 vCPUs (Intel Xeon).", "BoltzTraP2, band interpolation and Boltzmann transport (14 atoms, 4 bands, 734 irreducible k-points): 21 s on 4 vCPUs (Intel Xeon).", "Together these used 26 vCPU-minutes."]}}